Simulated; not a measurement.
{"formula": "Zn3BeSe4", "space_group": "I-42m", "property": "point defect", "of": {"defect": "interstitial Se"}, "method": {"name": "HSE06 supercell at one k-point, with the atoms held where r²SCAN left them after a search in PBEsol, and corrected for its size", "program": "VASP 6.6.1, with our DFT code for the band gap and the permittivities, and pydefect 0.10.1 for the correction"}, "notes": ["Charges from +2 to −2 were calculated, in a supercell of 48 atoms whose images lie 10.4 Å apart. There, at one mean-value k-point, away from Γ, VASP relaxed 16 defect structures with PBEsol, and then, with r²SCAN, the best at each charge that the defect held. A relaxation stops, often at its first step in the second functional, once it is predicted to gain under 4 meV more in the first or 8 meV in the second, and that gain is counted. One that runs out of steps may have up to 50 meV left. The size correction (after Kumagai and Oba) uses a static permittivity of 9.0 to 9.1 by axis.", "VASP then ran HSE06 on six of the defect's structures and on the perfect cell, with the atoms held. Those are the states that were stable in r²SCAN or might become so, and the hybrid hasn't tested any other charge. The valence-band top is the perfect cell's highest level, moved by r²SCAN's step from its k-point to the true top, and the gap of 3.0 eV is HSE06's by our DFT code.", "Each charge's spin was chosen at a k-point that splits degenerate levels, and in PBEsol unless another came close there, so a higher one may be the true one. Only its likeliest places were calculated, so a lower one may have been missed. Only the nearest neighbours are listed, so longer bonds may be left out.", "The remaining notes are on the crystal's structure and ground state.", "The gap in r²SCAN is typically 20 to 30% too narrow, by our tests."], "caution": "Some of these results are doubtful; see the notes after them.", "structure": {"cell": {"a": 5.542, "c": 11.049}, "sites": [["Zn", "2a", 0, 0, 0], ["Zn", "4d", 0, 0.5, 0.25], ["Be", "2b", 0, 0, 0.5], ["Se", "8i", 0.2342, 0.2342, 0.3815]], "relaxed_in": "r²SCAN", "starting_structure": "a calculated one from the Alexandria database"}, "values": {"host_band_gap_eV": 2.98, "stable_charges": [2, 1, 0], "transition_levels": [{"charges": "+2/+1", "above_valence_band_eV": 0.14, "below_conduction_band_eV": 2.84}, {"charges": "+1/0", "above_valence_band_eV": 0.42, "below_conduction_band_eV": 2.56}]}, "ground_state": {"method": "r²SCAN", "program": "our DFT code", "energy_above_hull_meV_per_atom": 10, "magnetic_order": "none"}, "notes_on_the_results": {"notes": ["As the Fermi level rises through the gap, the defect's charge goes from +2 to +1, then 0. (+2/+1) lies 0.14 eV above the valence-band top and 2.84 eV below the conduction-band bottom. (+1/0) lies 0.42 eV above the valence-band top and 2.56 eV below the conduction-band bottom. No negative state was found to be stable in the gap (though the crossing (0/−2) lies only 0.01 eV inside the conduction band).", "Counting from the valence-band top, the study from r²SCAN's energies, in the same gap, has (+2/+1) at 0.14 eV; (+1/0) at 0.46 eV; (0/−2) at 2.94 eV.", "At a charge of 0, it has 3 Zn at 2.32 to 2.64 Å and 1 Se at 2.36 Å, and one Se atom has moved 1.1 Å away from it. At a charge of +1, with one unpaired electron and 73% of the atoms' spin on two Se, it has 1 Se at 2.30 Å and 3 Zn at 2.38 to 2.73 Å, and one Se atom has moved 1.1 Å away from it. At a charge of +2, it has 1 Be at 2.11 Å and 2 Se at 2.40 Å, and one Be atom has moved 1.0 Å away from it.", "That near the valence-band top, and at so high a charge, (+2/+1) may not lie in the gap at all, given the error of the correction for the cell's size.", "HSE06 often makes so wide a gap too narrow, by a few tenths of an eV or, in the widest, by over 2 eV, so levels may lie further from one edge or both than is given, and one just inside the true gap may be missed."], "on_the_method": {"known_error": "This sort of defect wasn't checked systematically, but donors' levels deeper than 0.1 eV were 0.3 eV from measured ones on average, and anion vacancies' 0.5 eV."}}, "run_times": {"this_property": ["Our DFT code, r²SCAN single point (8 atoms, 75 k-points): 7 s on 4 vCPUs (AMD EPYC).", "Our DFT code, HSE06 single point (8 atoms, 75 k-points): 23 s on 16 vCPUs (AMD EPYC).", "Our DFT code, r²SCAN single point with band energies (8 atoms, 147 k-points, bands at 4 k-points): 8 s on 4 vCPUs (AMD EPYC).", "Our DFT code, r²SCAN DFPT Γ-point phonons, permittivity and Born charges with their ground state (8 atoms, 5×5×5 k-mesh, further k-points of its own for the field's response): 26 s on 16 vCPUs (AMD EPYC).", "pydefect, finite-size charge corrections, 27 runs: 2 to 5 s each on 4 vCPUs (AMD EPYC), summing to 65 s.", "Its runs, timed or not, include those on the perfect crystal, and the semilocal search for the defect's structures."]}}